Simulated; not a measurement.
{"formula": "LaBiO3", "space_group": "R3c", "property": "lattice thermal conductivity", "of": {"temperature_K": 300}, "method": {"name": "the phonons' Boltzmann equation with three-phonon, four-phonon and isotope scattering, and wave-like tunnelling between branches, on forces from r²SCAN", "program": "The DFT code, phono3py 4.13 and FourPhonon 1.3, with our own scripts for the force constants", "known_error": "In our test of r²SCAN near 300 K on 7 crystals with such strongly damped phonons, it was typically a factor of 1.4 from the measured value, and mostly too low."}, "notes": ["The crystal is taken as perfectly ordered, and any mixing of its elements on one kind of site, as in a solid solution, would usually lower the conductivity, and greatly if their masses differ widely.", "The conductivity is a mean over directions, for the perfect lattice as it is at 0 K, whether or not that survives to this temperature.", "The force constants were fitted to the forces in 142 randomly displaced supercells, with Born charges found by perturbation theory with r²SCAN.", "The strongest bonds set the cubic forces' share, which says little of a loosely held atom.", "The carriers' medians are weighted by the heat that each mode carries, and that of the free path needn't be the product of the other two. These medians follow whichever modes still carry the heat, so more scattering can raise them.", "Branches are counted from the lowest at each wavevector.", "The phonons' mesh has 1,215 wavevectors, and a listed mode's share of the heat is that of all its equivalent wavevectors together. The modes nearest Γ also stand for the longer waves that the mesh misses, so their shares, and those of the lowest frequencies, depend on the mesh.", "Tunnelling between branches is in the conductivity, and is left out of the shares of the heat and of the medians.", "The grains' walls are taken to scatter every phonon. The values by axis within one grain have the bulk crystal's tunnelling.", "Wavevectors q are in the reciprocal axes of the conventional cell.", "The vibrations are calculated without spin–orbit coupling, which can shift them with such heavy atoms.", "The remaining notes are on the crystal's structure and ground state.", "With spin–orbit coupling a gap in r²SCAN is usually too narrow, so it needn't be nearer the real one than the gap without."], "caution": "Some of these results are doubtful; see the notes after them.", "values": {"conductivity_W_per_m_K": 2.6, "conductivity_by_axis_W_per_m_K": {"a": 2.7, "b": 2.7, "c": 2.4}, "isotopically_pure_conductivity_W_per_m_K": 2.6, "conductivity_in_100_nm_grains_W_per_m_K": 2.1, "conductivity_by_axis_within_one_100_nm_grain_W_per_m_K": {"a": 2.2, "b": 2.2, "c": 1.8}, "frequency_below_which_heat_is_carried_in_100_nm_grains_cm-1": {"50%": 50, "90%": 194}, "percent_of_heat_by_the_lowest_three_branches_in_100_nm_grains": 58, "lattice_thermal_diffusivity_mm2_per_s": 1.2, "isochoric_heat_capacity_MJ_per_m3_K": 2.1, "heat_carriers": {"median_free_path_nm": 17, "median_speed_km_per_s": 1.7, "median_lifetime_ps": 7.2, "percent_of_heat_capacity_that_carries_half_the_heat": 1.7}, "frequency_below_which_heat_is_carried_cm-1": {"50%": 39, "90%": 152}, "percent_of_heat_by_frequency_cm-1": {"0 to 25": 23, "25 to 50": 38, "50 to 75": 15, "75 to 100": 4, "100 to 125": 5, "125 to 150": 5, "150 to 175": 2, "175 to 200": 1, "200 to 225": 1, "225 to 250": 1, "over 250": 5}, "percent_of_heat_by_branch": {"1": 18, "2": 24, "3": 25, "4": 5, "5": 5, "6": 3, "7 to 30": 20}, "modes_that_carry_the_most_heat": [{"branch": 3, "at": "q = (1/9, 0, 0)", "equivalent_wavevectors": 6, "frequency_cm-1": 25, "speed_km_per_s": 3.8, "lifetime_ps": 21, "percent_of_heat": 3.3}, {"branch": 3, "at": "q = (0, 0, 1/5)", "equivalent_wavevectors": 2, "frequency_cm-1": 11, "speed_km_per_s": 2.4, "lifetime_ps": 190, "percent_of_heat": 2.6}, {"branch": 2, "at": "q = (1/9, 0, 0)", "equivalent_wavevectors": 6, "frequency_cm-1": 11, "speed_km_per_s": 1.6, "lifetime_ps": 88, "percent_of_heat": 2.6}, {"branch": 3, "at": "q = (0, 1/9, 1/5)", "equivalent_wavevectors": 6, "frequency_cm-1": 30, "speed_km_per_s": 3.7, "lifetime_ps": 20, "percent_of_heat": 2.5}, {"branch": 1, "at": "q = (0, 1/9, 1/5)", "equivalent_wavevectors": 6, "frequency_cm-1": 14, "speed_km_per_s": 1.8, "lifetime_ps": 87, "percent_of_heat": 2.4}, {"branch": 2, "at": "q = (0, 1/9, 1/5)", "equivalent_wavevectors": 6, "frequency_cm-1": 14, "speed_km_per_s": 1.8, "lifetime_ps": 77, "percent_of_heat": 2.1}, {"branch": 3, "at": "q = (1/9, 0, 1/5)", "equivalent_wavevectors": 6, "frequency_cm-1": 28, "speed_km_per_s": 3.4, "lifetime_ps": 20, "percent_of_heat": 2.1}, {"branch": 2, "at": "q = (1/9, 0, 1/5)", "equivalent_wavevectors": 6, "frequency_cm-1": 13, "speed_km_per_s": 1.6, "lifetime_ps": 65, "percent_of_heat": 1.5}], "heat_capacity_weighted_anharmonic_linewidth_percent_of_frequency": 4.3, "cubic_forces_at_classical_thermal_displacements_percent_of_harmonic": 17, "four_phonon_percent_of_heat_carrying_phonons_scattering": 10, "tunnelling_percent_of_conductivity": 15}, "structure": {"cell": {"a": 6.343, "c": 14.748}, "sites": [["La", "6a", 0, 0, 0], ["Bi", "6a", 0, 0, 0.2247], ["O", "18b", 0.0137, 0.27, 0.1279]], "relaxed_in": "r²SCAN", "starting_structure": "a calculated one from the Materials Project"}, "ground_state": {"method": "r²SCAN", "program": "dft", "energy_above_hull_meV_per_atom": 83, "magnetic_order": "none"}, "notes_on_the_results": {"notes": ["The conductivity would be 10% higher without four-phonon scattering, and 1% lower in the relaxation-time approximation.", "Our own correction for the longest sound waves, which phono3py's mesh samples poorly, gives 8% of the conductivity.", "Tunnelling isn't calculated again for the mean values without four-phonon scattering, with one isotope of each element and in grains, but is held at 0.38 W/(m K).", "By the fitted force constants, the lowest optical mode at Γ is 86 cm⁻¹, moving the atoms mostly perpendicular to c, with 78% of its kinetic energy on Bi and 18% on La; and the lowest mode of the waves that double the cell, at q = (1/2, 0, 1/2), is 37 cm⁻¹, with 56% of its kinetic energy on Bi, 29% on La and 15% on O. Under 40 cm⁻¹ the fit can be off by tens of cm⁻¹, and can hide a weak instability.", "At 300 K its phonons are strongly damped. Heat then also shifts their frequencies, which is left out, and can change the value by a third or more.", "A separate calculation of its harmonic spectrum, by frozen waves, found no imaginary mode at its own wavevectors.", "The remaining notes are on the crystal's structure and ground state.", "Without spin–orbit coupling, a wide gap in r²SCAN of an oxide of Bi is typically within about 10% of the measured edge of absorption."]}, "run_times": {"this_property": ["Drawing of randomly displaced supercells: 2 s on 4 vCPUs (AMD EPYC).", "r²SCAN single point, 130 runs: from 11 s (30 atoms, 4 k-points) to 37 s (40 atoms, 2×2×2 k-mesh) on 4 vCPUs (AMD EPYC), summing to 46 min.", "r²SCAN single point, 16 runs (50 atoms): from 11 s (9 k-points) to 17 s (2×2×2 k-mesh) on 16 vCPUs (AMD EPYC), summing to 3.4 min.", "r²SCAN DFPT permittivity and Born charges with their ground state (10 atoms, 4×4×4 k-mesh, further k-points of its own for the field's response): 18 s on 4 vCPUs (Intel Xeon 6975P-C).", "phono3py and FourPhonon, phonon Boltzmann transport with three-phonon scattering and randomly sampled four-phonon processes, after a fit of force constants to given forces (10 atoms, 1,215 three-phonon q-points): 2.9 min on 16 vCPUs (Intel Xeon).", "Together these used 4.8 vCPU-hours."]}}